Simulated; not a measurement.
{"formula": "MnSb2F8", "space_group": "C2/m", "property": "electric field gradients and quadrupole couplings", "method": {"name": "r²SCAN+U+rVV10 (U = 1.7 eV on Mn)", "program": "dft", "known_error": "In our tests on 74 crystals, none a known magnet or with a U, 83 quadrupole couplings lay typically 10% from the measured ones, but small ones can be far off, and in four salts with nearly degenerate d orbitals Fe's Mössbauer splittings were mostly 1.6 to 3 times too large."}, "notes": ["The gradients are for atoms at rest. Vzz is the tensor's principal value of largest size. A coupling is the size of eQVzz/h, for the isotope's tabulated quadrupole moment Q (Stone, IAEA, INDC(NDS)-0833, 2021). A site's number counts its element's sites in the structure's order.", "Spin–orbit coupling is left out, which can move the gradients at and beside Sb. In our tests it moved some heavy elements' by next to nothing, and Bi's in Bi₂Se₃ by over half.", "The gradients are those of the magnetic state, whose order, uneven filling of the orbitals or slight distortion can give a site a gradient or an asymmetry that the structure's symmetry forbids. Where it makes a site's atoms differ, the largest is given. An NQR line leaves out the hyperfine field of that order, which would split it.", "The remaining notes are on the crystal's structure and ground state.", "In our tests on five chlorides and bromides, the gap in r²SCAN with a U was up to 1.5 eV too narrow. We have tested no fluoride, whose gap may be several eV too narrow.", "r²SCAN+U+rVV10 can choose the wrong magnetic order, or give one to a crystal that really has none."], "structure": {"cell": {"a": 9.373, "b": 7.026, "c": 5.111, "beta": 107.07}, "sites": [["Mn", "2a", 0, 0, 0], ["Sb", "4i", 0.3379, 0, 0.6839], ["F", "4i", 0.133, 0, 0.7199], ["F", "4i", 0.3907, 0, 0.0896], ["F", "8j", 0.1479, 0.2032, 0.2343]], "relaxed_in": "r²SCAN+U+rVV10 (U = 1.7 eV on Mn)", "starting_structure": "a calculated one from the Alexandria database"}, "values": {"sites": {"Mn": {"Vzz_1e21_V_per_m2": 2.29, "asymmetry": 0.53, "isotope": "55Mn", "quadrupole_coupling_size_MHz": 18.3, "highest_NQR_line_MHz": 5.22}, "Sb": {"Vzz_1e21_V_per_m2": -30.9, "asymmetry": 0.19, "Vzz_axis": "at 31° to its shortest bond (to F)", "isotope": "121Sb", "quadrupole_coupling_size_MHz": 406, "highest_NQR_line_MHz": 121}, "F1": {"Vzz_1e21_V_per_m2": 13.2, "asymmetry": 0.03}, "F2": {"Vzz_1e21_V_per_m2": 11.8, "asymmetry": 0.26}, "F3": {"Vzz_1e21_V_per_m2": 8.82, "asymmetry": 0.48}}}, "ground_state": {"method": "r²SCAN+U+rVV10", "program": "dft", "energy_above_hull_meV_per_atom": 12, "magnetic_order": "antiferromagnetic"}, "notes_on_the_results": {"notes": ["By Löwdin's projections, Sb's p orbital along the axis of Vzz holds 0.63 electrons, and the two across it 0.42 each on average. These counts move charge from anions to cations, so they compare only between sites with like neighbours, and to about 0.03 electron. In our tests such counts followed large changes of a gradient, but not always those of about 10%."]}, "run_times": {"this_property": ["r²SCAN+U+rVV10 single point with electric field gradients (22 atoms, 120 k-points, spin-polarised): 36 s on 16 vCPUs (AMD EPYC).", "r²SCAN+U+rVV10 single point (22 atoms, 120 k-points, spin-polarised): 43 s on 16 vCPUs (AMD EPYC).", "Together these used 21 vCPU-minutes."]}}